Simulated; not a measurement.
{"formula": "SrPdIn6", "space_group": "P4/mmm", "property": "Bader charges", "method": {"name": "r²SCAN, with Bader's analysis of the density", "program": "our DFT code", "known_error": "In our tests on over 100 crystals, our DFT code's and VASP's mean charges of an element differed by 0.01 e in the median, and by about 0.3 e at most, in perchlorates, where our DFT code's match a calculation with all the electrons."}, "notes": ["Sites are numbered by element in the order of the structure's list, and are given only where an element's atoms differ by 0.05 e or more.", "A Bader charge is not an oxidation state: in a salt it's usually smaller, and in an alloy it also counts how the atoms share the space.", "Our own script averages the atoms' charges, and gives any maximum of the density on a bond between two like atoms of a non-metal or metalloid to those atoms.", "Electrons between the atoms, as in an electride, count as an atom's unless the density has a maximum there."], "structure": {"cell": {"a": 4.744, "c": 9.228}, "sites": [["Sr", "1a", 0, 0, 0], ["Pd", "1b", 0, 0, 0.5], ["In", "2h", 0.5, 0.5, 0.1496], ["In", "4i", 0, 0.5, 0.3372]], "relaxed_in": "r²SCAN", "starting_structure": "a calculated one from the Alexandria database"}, "values": {"mean_charges_e": {"Sr": 1.39, "Pd": -0.88, "In": -0.09}, "charges_of_unlike_sites_e": {"In1": -0.55, "In2": 0.15}, "mean_basin_volumes_Å3": {"Sr": 22.2, "Pd": 22.5, "In": 27.2}}, "ground_state": {"method": "r²SCAN", "program": "our DFT code", "energy_above_hull_meV_per_atom": 5, "magnetic_order": "none"}, "run_times": {"this_property": ["Our DFT code, r²SCAN single point with Bader charges (8 atoms, 432 k-points): 23 s on 4 vCPUs (AMD EPYC)."]}}